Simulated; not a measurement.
{"formula": "Sc2TaAg", "space_group": "P4/mmm", "property": "Bader charges", "method": {"name": "r²SCAN, with Bader's analysis of the density", "program": "our DFT code", "known_error": "In our tests on over 100 crystals, our DFT code's and VASP's mean charges of an element differed by 0.01 e in the median, and by about 0.3 e at most, in perchlorates, where our DFT code's match a calculation with all the electrons."}, "notes": ["A Bader charge is not an oxidation state: in a salt it's usually smaller, and in an alloy it also counts how the atoms share the space.", "Our own script averages the atoms' charges, and gives any maximum of the density on a bond between two like atoms of a non-metal or metalloid to those atoms.", "Electrons between the atoms, as in an electride, count as an atom's unless the density has a maximum there.", "The values leave out spin–orbit coupling."], "values": {"mean_charges_e": {"Sc": 1.35, "Ta": -1.46, "Ag": -1.24}, "mean_basin_volumes_Å3": {"Sc": 12.2, "Ta": 29.8, "Ag": 25.8}}, "structure": {"cell": {"a": 3.104, "c": 8.304}, "sites": [["Sc", "2g", 0, 0, 0.2548], ["Ta", "1c", 0.5, 0.5, 0], ["Ag", "1d", 0.5, 0.5, 0.5]], "relaxed_in": "r²SCAN", "starting_structure": "a calculated one from the Alexandria database"}, "ground_state": {"method": "r²SCAN", "program": "our DFT code", "energy_above_hull_meV_per_atom": 114, "magnetic_order": "none"}, "run_times": {"this_property": ["Our DFT code, r²SCAN single point with Bader charges (4 atoms, 2,700 k-points): 13 s on 4 vCPUs (AMD EPYC)."]}}